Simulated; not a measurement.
{"formula": "SrZnGa2Sn", "space_group": "Imm2", "property": "optical response and colour of a metal", "method": {"name": "r²SCAN", "program": "dft", "known_error": "In our tests on 21 metals, its reflectance near 633 nm missed the measured one by 4 percentage points in the median, but by 19 to 28 in copper, TiN and AuAl₂, and in an earlier test by 38 in VN."}, "notes": ["The spectrum is that of independent particles, without local fields or spin–orbit coupling. The free electrons' damping isn't calculated, but taken as 0.1 eV. The transitions between bands are smeared by 0.1 eV, and their lifetimes, which would smooth peaks and dips, are left out.", "A reflectance is a flat surface's at normal incidence, and the colour is that of its mirror reflection in daylight. They and ε are means over polarisations. The film is free-standing and has that mean ε, and the sunlight is AM1.5G. The sphere is far smaller than the wavelength, and a value for a range is a mean over photon energy. The dip is the lowest clear local minimum from 390 to 750 nm, and its place is only rough.", "The lowest plasmon is taken as the first energy at which ε₁ rises through zero with an ε₂ under 2, or under 5 if that zero is sharp. The strongest peak of energy loss can lie far higher. Over 8 eV ε₁ often grazes zero, so the plasmon can be many eV wide, and another zero could have counted. Its energy hasn't been tested against measurement."], "values": {"unscreened_plasma_energy_of_free_electrons_eV": 4.07, "least_unscreened_plasma_energy_over_polarisations_eV": 2.4, "polarisation_of_plasmon_and_onset": "along b", "lowest_plasmon_eV": 12.65, "interband_onset_eV": null, "reflectance_percent": {"450 nm": 61, "550 nm": 55, "633 nm": 58, "650 nm": 58}, "permittivity_at_633_nm": {"ε1": -0.01, "ε2": 23}, "dip_in_reflectance": {"wavelength_nm": 530, "reflectance_percent": 55}, "interband_ε2": {"0.5 eV": 112, "0.75 eV": 44, "1 eV": 26, "1.25 eV": 17, "1.5 eV": 22, "2 eV": 23, "3 eV": 21, "5 eV": 4.8}, "plasmonic_quality_−ε1/ε2_at_633_nm": 0.0, "colour_CIELAB": {"L*": 79, "a*": 4, "b*": -4, "C*": 6}, "sunlight_absorbed_by_an_opaque_piece_percent": 37, "daylight_through_a_10_nm_film_percent": 19, "width_of_hyperbolic_range_eV": 0.4, "absorption_of_a_small_sphere_in_water_um2_per_um3": {"400 to 700 nm": 11, "700 to 1350 nm": 4.2}, "mean_interband_ε2_from_800_to_2500_nm": 34}, "structure": {"cell": {"a": 4.502, "b": 4.561, "c": 11.054}, "sites": [["Sr", "2a", 0, 0, 0], ["Zn", "2a", 0, 0, 0.384], ["Ga", "2a", 0, 0, 0.6066], ["Ga", "2b", 0, 0.5, 0.7494], ["Sn", "2b", 0, 0.5, 0.2511]], "relaxed_in": "r²SCAN", "starting_structure": "a calculated one from the Alexandria database"}, "ground_state": {"method": "r²SCAN", "program": "dft", "energy_above_hull_meV_per_atom": 35, "magnetic_order": "none"}, "notes_on_the_results": {"notes": ["The free electrons' plasma energy is 4.07 eV (4.3 along a, 5.0 along b and 2.4 along c). The plasmon is given for light polarised along b, where the crystal conducts best. That polarisation's ε₁ first rises through zero at 2.37 eV, but with an ε₂ of 20 that is too damped to count as a plasmon. The lowest zero that is sharp, or has little loss, is the plasmon at 12.65 eV.", "Up to 8 eV, the mean ε₂ of the transitions between bands has a local peak of 26 at 1.7 eV. For light polarised along b, the ε₂ of the transitions between bands is already over 1 at 0.3 eV, the lowest energy that is looked at, so no onset is given. A clear window, in which it stays under 1 just above the plasmon, is looked for only where the plasmon lies under 5 eV.", "At 633 nm, by axis, ε is −4.7 + 20i along a, −4.2 + 21i along b and 9.0 + 30i along c.", "The absorption of a small sphere of it in water has no strong, clear peak between 0.5 and 5 eV, but rises to 87 μm² per μm³ by 5 eV. The sphere's plasmon needs ε₁ near −3.5 and a small ε₂.", "From 0.91 eV to 1.31 eV the crystal is hyperbolic: ε₁ is negative for one polarisation and positive for another, and in both larger in size than ε₂. The loss matters least at 1.08 eV, where ε is −36 + 28i along a, −38 + 28i along b and 21 + 10i along c. Its lower end is set by the positive ε₁, and just beyond it ε is 14 + 14i along c. Its upper end is set by the negative ε₁, and just beyond it ε is −18 + 18i along b."]}, "run_times": {"this_property": ["r²SCAN single point with independent-particle optics (5 atoms, 512 k-points, 70 bands, k·p interpolation between the k-points): 83 s on 4 vCPUs (AMD EPYC)."]}}